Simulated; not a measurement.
{"formula": "C12H30I4N2", "space_group": "C2/m", "property": "band gap", "method": {"name": "HSE06, without phonons or spin–orbit coupling, but for the values that name the coupling", "program": "dft", "known_error": ""}, "notes": ["The change that spin–orbit coupling makes to the gap is from HSE06 made self-consistent with it.", "Coordinates of k are in the reciprocal axes of the conventional cell."], "structure": {"cell": {"a": 25.712, "b": 7.533, "c": 5.627, "beta": 101.28}, "sites": [["C", "4i", 0.0283, 0, 0.071], ["C", "4i", 0.0686, 0, 0.9044], ["C", "4i", 0.1235, 0, 0.0612], ["C", "4i", 0.2191, 0, 0.1174], ["C", "8j", 0.1684, 0.1611, 0.7737], ["H", "4i", 0.2529, 0, 0.0268], ["H", "8j", 0.0347, 0.1172, 0.1886], ["H", "8j", 0.0623, 0.1178, 0.7883], ["H", "8j", 0.1293, 0.1186, 0.1756], ["H", "8j", 0.1333, 0.158, 0.6305], ["H", "8j", 0.1677, 0.2789, 0.8853], ["H", "8j", 0.204, 0.1589, 0.6957], ["H", "8j", 0.2193, 0.1188, 0.2279], ["N", "4i", 0.1693, 0, 0.9289], ["I", "4i", 0.3246, 0, 0.6703], ["I", "4i", 0.4481, 0, 0.5522]], "relaxed_in": "r²SCAN+rVV10", "starting_structure": "a measured one from the Crystallography Open Database"}, "values": {"band_gap_eV": 2.81, "gap_type": "direct", "valence_top_at": "zone-boundary point k = (1, 0, 0)", "conduction_bottom_at": "zone-boundary point k = (1, 0, 0)", "least_direct_gap_eV": 2.81, "band_gap_with_spin_orbit_eV": 2.65, "least_direct_gap_with_spin_orbit_eV": 2.65}, "ground_state": {"method": "r²SCAN+rVV10", "program": "dft", "energy_above_hull_meV_per_atom": 84, "band_gap_eV": 2.29, "band_gap_with_spin_orbit_eV": 2.09, "magnetic_order": "none"}, "notes_on_the_results": {"notes": ["The remaining notes are on the crystal's structure and ground state.", "Its volume ends 5% smaller than in the measured structure from which it began. The calculation leaves out thermal and zero-point expansion."]}, "run_times": {"this_property": ["HSE06 single point with band energies, 2 runs (48 atoms): 37 s (9 k-points, bands at 2 k-points) and 54 s (18 k-points, bands at 5 k-points) on 16 vCPUs (Intel Xeon).", "HSE06+SOC single point with band energies (48 atoms, 9 k-points, bands at 2 k-points): 2.4 min on 32 vCPUs (Intel Xeon).", "Together these used 1.7 vCPU-hours."]}}